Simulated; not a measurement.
{"formula": "KNbO3", "space_group": "Pm-3m", "property": "the elastic constants, and the bulk, shear and Young's moduli", "method": {"name": "small strains, starting from the crystal as relaxed in MS2", "program": "VASP 6.6.1", "run_in": "MS2", "as_run": ["VASP strained the relaxed crystal, in MS2."], "in_general": "The cell is strained slightly along each independent direction, its atoms are relaxed, and the elastic constants are read from the stresses, in the ground state's own method and magnetic order. The moduli are Hill's means for a dense polycrystal at 0 K. They say how a perfect crystal gives at first, and nothing of when it yields or breaks. Our DFT code, VASP or ABINIT gives the forces and stresses, and our own scripts fit the constants to them. Outside our DFT code they also relax the atoms, and they correct VASP's stress for its cutoff."}, "notes": ["VASP strained the relaxed crystal, in MS2."], "structure": {"cell": {"a": 3.995}, "sites": [["K", "1a", 0, 0, 0], ["Nb", "1b", 0.5, 0.5, 0.5], ["O", "3c", 0, 0.5, 0.5]], "relaxed_in": "MS2", "starting_structure": "a calculated one from the Materials Project"}, "values": {"bulk_modulus_in_GPa": 192, "shear_modulus_in_GPa": 123, "Young's_modulus_in_GPa": 304}, "notes_on_the_results": {"notes": ["Elastic constants in GPa (atoms relaxed under strains of about 1%): C₁₁ = 421, C₁₂ = 78.1, C₄₄ = 98.4.", "A polycrystal, by Hill's mean: bulk modulus 192 GPa, shear modulus 123 GPa, Young's modulus 304 GPa, Poisson's ratio 0.24."]}, "run_times": {"this_calculation": ["The learned potential PET-OMat, finite-difference Hessian to precondition DFT's relaxation, 2 runs (5 atoms): 1 s each on 4 vCPUs (Intel Xeon).", "VASP, MS2 relaxation in a fixed cell for the elastic constants, 2 runs (5 atoms, 250 k-points, 1 step): 44 s each on 4 vCPUs.", "Together these used 6.0 vCPU-minutes."]}}